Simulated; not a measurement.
{"series": "Crystals of M(hmds)(C10H9)2 (hmds is C[Si](C)(C)[N-][Si](C)(C)C; C10H9 is Cc1cc2cccc[c-]2c1)", "what_changes": "the metal M, or the crystal's form", "about": "These values are gathered from the members' own records, and the series may have further members that aren't given here. A pair of members is compared in the methods that have both. The methods disagree on it if two put it in opposite orders, each by more than any stated margin, and it's otherwise too close to tell if one is within that margin. Signs are counted likewise. A percentage is null where the mean size is within the margin. Agreement between methods doesn't show that they're right.", "quantities": [{"quantity": "the static energy of sublimation, in kJ/mol", "methods_and_checks": ["Plane-wave PAW DFT in VASP 6.6.1, at 520 eV, without spin–orbit coupling. rev-vdW-DF2 relaxed the crystal, with its cell and in its starting symmetry unless a mode at Γ proved clearly unstable, and the free molecule. r²SCAN-D4, r²SCAN+rVV10 and, in all but the dearest crystals, PBE0-D4 are single points on those structures. The compound is taken to stay this crystal and to evaporate whole: melting, other crystal forms, the loss of a ligand and decomposition weren't calculated, so a value doesn't show that it can be sublimed. In a check against measurements, rev-vdW-DF2 met our marks for enthalpies and temperatures, but missed our mark for changes between like compounds. They're mostly halides, carbonyls, cyclopentadienyls and β-diketonates, with no amide or alkoxide. Some vibrations, single points and gases' shapes were redone after its first scores. On 69 measured crystals the enthalpy's mean error was 13% in rev-vdW-DF2, 13% in r²SCAN-D4, 19% in r²SCAN+rVV10 and 11% in PBE0-D4, with biases of +8%, +3%, +17% and +3%. Part of that is the measurements', as two of one compound differ by 13% on average, in the 39 that have several. In rev-vdW-DF2 the change between 92 like pairs was off by 14 kJ/mol (81% of its mean size), with the right sign in 40 of the 53 changes of 10 kJ/mol or more. On 29, the kelvins at which a measured pressure is reached were off by 8%, 12%, 8% and 12%, in that order of methods, and the pressures by a mean 1.0, 1.6, 1.0 and 1.7 powers of ten. For the 16 metal-organics, hypothetical packings included, log10 of the calculated pressure over the measured one averaged +1.2, +1.9, +0.1 and +2.4, and 9 M(acac)3's entropies of sublimation were 12 to 20% too high, which r²SCAN+rVV10's high enthalpies offset. Hypothetical packings were off by 24% in 25 enthalpies and 15% in 6 temperatures, in rev-vdW-DF2. The worst temperature, ZrBr4's, was off by -44%."], "members": [{"member": "Y(hmds)(C10H9)2 in P2_1/c, hypothetical, packed as its analogue in COD 7003965", "rev-vdW-DF2": 148.7, "r²SCAN-D4": 131.2, "r²SCAN+rVV10": 151.5, "PBE0-D4": 128.3}, {"member": "Gd(hmds)(C10H9)2 in P2_1/c, COD 7003965", "rev-vdW-DF2": 148.9, "r²SCAN-D4": 132.0, "r²SCAN+rVV10": 151.9, "PBE0-D4": 129.5}, {"member": "Lu(hmds)(C10H9)2 in P2_1/c, hypothetical, packed as its analogue in COD 7003965", "rev-vdW-DF2": 149.1, "r²SCAN-D4": 131.0, "r²SCAN+rVV10": 152.1, "PBE0-D4": 127.8}], "agreement": {"margin": 2.0, "all methods": {"on_each_member's_sign": {"agree": 3, "disagree": 0}, "on_each_pair's_order": {"agree": 0, "disagree": 0, "too_close_to_tell": 3}}, "r²SCAN-D4 against rev-vdW-DF2": {"on_each_member's_sign": {"agree": 3, "disagree": 0}, "on_each_pair's_order": {"agree": 0, "disagree": 0, "too_close_to_tell": 3}, "mean_difference": -17.5, "mean_absolute_difference_as_percent_of_the_mean_size": 11.8, "mean_absolute_difference_in_changes_between_members_as_percent_of_their_mean_size": null}, "r²SCAN+rVV10 against rev-vdW-DF2": {"on_each_member's_sign": {"agree": 3, "disagree": 0}, "on_each_pair's_order": {"agree": 0, "disagree": 0, "too_close_to_tell": 3}, "mean_difference": 2.93, "mean_absolute_difference_as_percent_of_the_mean_size": 2.0, "mean_absolute_difference_in_changes_between_members_as_percent_of_their_mean_size": null}, "PBE0-D4 against rev-vdW-DF2": {"on_each_member's_sign": {"agree": 3, "disagree": 0}, "on_each_pair's_order": {"agree": 0, "disagree": 0, "too_close_to_tell": 3}, "mean_difference": -20.4, "mean_absolute_difference_as_percent_of_the_mean_size": 13.7, "mean_absolute_difference_in_changes_between_members_as_percent_of_their_mean_size": null}}}]}